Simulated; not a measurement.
{"formula": "GaAlSb2", "space_group": "P-4m2", "property": "a dopant's or impurity's charge states, levels and formation energy", "of": {"defect": "K on Al's site"}, "series": ["Guests on Al's site in GaAlSb2 (P-4m2)", "K on Al's site in different crystals"], "results": {"r²SCAN+rVV10": {"method": {"name": "r²SCAN+rVV10 supercell at one k-point, searched from several starting structures in PBEsol, corrected for its size, and set against HSE06's band edges, with the energies of the states that are stable or nearly so from a larger supercell of 96 atoms at four k-points", "program": "VASP 6.6.1 for the supercells and the alignment of the band edges, and our DFT code for the host's permittivities, gap in HSE06 and competing phases, with our own scripts for the search, the relaxations and the size correction", "known_error": "As it's run here, against 16 measured levels of s and p elements on a site (12 in Si or Ge), this method was 0.09 eV off on average, or 7% of the gap (34% at worst), where guessing mid-gap is 31% off. That passed our mark. It gave no value for 2 more. The tests of the method as it's run here weren't blind: the calculation, and our rules for which values count, were refined after results on those cases had been seen, though nothing was fitted to them. Formation energies were checked only for 8 interstitial 3d metals in Si, and were 0.43 eV (16%) from measured ones on average, and mostly too low.", "formation_energies": "They are VASP's, all raised by 0.03 eV, which is our DFT code's difference from it on single points at a charge of −2, each with its own elements. That is because VASP's PAW files here are lighter."}, "values": {"host_band_gap_in_HSE06_eV": 1.09, "stable_charges": [0, -1, -2], "further_charges_may_be_stable": true, "transition_levels": [{"charges": "0/-1", "above_valence_band_eV": null, "below_conduction_band_eV": null}, {"charges": "-1/-2", "above_valence_band_eV": 0.46, "below_conduction_band_eV": 0.63}], "formation_energy_with_fermi_level_at_valence_band_top_eV": {"0": null, "-1": 3.98, "-2": 4.45}, "formation_energy_with_fermi_level_in_mid_gap_eV": 3.35, "growth_for_these_energies": {"favours_the_defect": "most", "chemical_potentials_from_elements_at_0_K_eV": {"K": -1.19, "Al": -0.4}, "in_equilibrium_with": ["solid GaSb from the Materials Project", "solid AlSb from the Materials Project", "solid KGaSb₄ from the Materials Project", "solid K₂Al₂Sb₃ from the Materials Project"]}, "unpaired_electrons": {"0": 0, "-1": 1, "-2": 0}}, "bader_charges": {"method": "Bader's partition of r²SCAN+rVV10's density in our DFT code, on VASP's structures and spins, in units of e. They are usually much smaller than formal charges.", "by_the_cell's_charge": {"0": {"guest": 0.72, "atom_that_it_replaces": 1.84, "nearest_neighbours": [{"element": "Ga", "count": 2, "mean_charge": 0.34, "in_the_perfect_crystal": 0.4}, {"element": "Sb", "count": 4, "mean_charge": -0.82, "in_the_perfect_crystal": -1.12}]}, "−1": {"guest": 0.72, "atom_that_it_replaces": 1.84, "nearest_neighbours": [{"element": "Ga", "count": 2, "mean_charge": 0.31, "in_the_perfect_crystal": 0.4}, {"element": "Sb", "count": 4, "mean_charge": -0.87, "in_the_perfect_crystal": -1.12}]}, "−2": {"guest": 0.72, "atom_that_it_replaces": 1.84, "nearest_neighbours": [{"element": "Ga", "count": 1, "mean_charge": 0.29, "in_the_perfect_crystal": 0.4}, {"element": "Al", "count": 1, "mean_charge": 1.71, "in_the_perfect_crystal": 1.84}, {"element": "Sb", "count": 4, "mean_charge": -0.9, "in_the_perfect_crystal": -1.12}]}}}, "second_code": {"method": "Our DFT code repeated the stable states in r²SCAN+rVV10 as single points on VASP's structures and spins, with its own PAW files and its own energies of the elements. It then searched each for a lower electronic state, with the spin free and the atoms held. The structures, the band edges, any change in a larger supercell and any hydrogen-like estimate are taken from the first calculation, so those aren't checked.", "levels_above_valence_band": {"(−1/−2)": {"VASP_eV": 0.46, "dft_eV": 0.47, "difference_as_percent_of_the_gap": 0.4}}, "formation_energy_from_the_elements_in_mid_gap": {"VASP_eV": 2.53, "dft_eV": 2.56, "difference_as_percent": 1.1}, "search_by_charge": {"0": "It found no state more than 0.05 eV lower.", "−1": "It found no state more than 0.05 eV lower.", "−2": "It found no state more than 0.05 eV lower."}}}, "HSE06": {"method": {"name": "HSE06 supercell at one k-point, with the atoms relaxed from where r²SCAN+rVV10 left them after a search in PBEsol, and corrected for its size, with r²SCAN+rVV10's changes of energy in a larger supercell of 96 atoms at four k-points", "program": "Our DFT code, after the semilocal runs in VASP 6.6.1, with our own scripts for the search, the relaxations and the size correction", "known_error": "As it's run here, against 18 measured levels of s and p elements on a site (13 in Si or Ge), this method was 0.08 eV off on average, or 9% of the gap (36% at worst), and mostly too high, where guessing mid-gap is 32% off. That passed our mark. The tests of the method as it's run here weren't blind: the calculation, and our rules for which values count, were refined after results on those cases had been seen, though nothing was fitted to them."}, "values": {"host_band_gap_eV": 1.09, "stable_charges": [0, -1, -2], "further_charges_may_be_stable": true, "transition_levels": [{"charges": "0/-1", "above_valence_band_eV": 0.32, "below_conduction_band_eV": 0.77, "doubt": "Its hole may be widely spread, which in so small a cell makes it too deep"}, {"charges": "-1/-2", "above_valence_band_eV": 0.58, "below_conduction_band_eV": 0.51, "doubt": "Its hole may be widely spread, which in so small a cell makes it too deep"}]}, "second_code": {"method": "For a random sample, VASP repeated this study in HSE06 with its own PAW files, from the same structures of r²SCAN's, which it relaxed. It shares the host's gap, the step from the supercell's k-point to the valence-band top, the permittivity and r²SCAN's changes in a larger supercell. It tried only the spins that r²SCAN had, and made no search for a lower state.", "levels_above_valence_band": {"(0/−1)": {"dft_eV": 0.33, "VASP_eV": 0.28, "difference_as_percent_of_the_gap": -3.8}, "(−1/−2)": {"dft_eV": 0.58, "VASP_eV": 0.64, "difference_as_percent_of_the_gap": 5.0}}, "differences": "At a charge of 0 the state has opposed moments in our DFT code, but 0 unpaired electrons in VASP.", "formation_energy_from_the_elements_in_mid_gap": {"dft_eV": 2.79, "VASP_eV": 2.85, "difference_as_percent": 2.4}}}, "DD-RSH-CAM": {"method": {"name": "DD-RSH-CAM supercell at one k-point, with the atoms relaxed from where r²SCAN+rVV10 left them after a search in PBEsol, and also from where the other hybrid did, and corrected for its size, with r²SCAN+rVV10's changes of energy in a larger supercell of 96 atoms at four k-points", "program": "Our DFT code, after the semilocal runs in VASP 6.6.1, with our own scripts for the search, the relaxations and the size correction", "known_error": "As it's run here, against 16 measured levels of s and p elements on a site (13 in Si or Ge), this method was 0.10 eV off on average, or 10% of the gap (42% at worst), and mostly too high, where guessing mid-gap is 31% off. That passed our mark. It gave no value for 2 more. The tests of the method as it's run here weren't blind: the calculation, and our rules for which values count, were refined after results on those cases had been seen, though nothing was fitted to them."}, "values": {"host_band_gap_eV": 1.16, "stable_charges": [0, -1, -2], "further_charges_may_be_stable": true, "transition_levels": [{"charges": "0/-1", "above_valence_band_eV": 0.35, "below_conduction_band_eV": 0.81, "doubt": "Its hole may be widely spread, which in so small a cell makes it too deep"}, {"charges": "-1/-2", "below_conduction_band_eV": 0.57, "doubt": "Its hole may be widely spread, which in so small a cell makes it too deep"}]}, "second_code": {"method": "For a random sample, VASP repeated this study in DD-RSH-CAM with its own PAW files, from the same structures of r²SCAN's, which it relaxed. It shares the host's gap, the step from the supercell's k-point to the valence-band top, the permittivity and r²SCAN's changes in a larger supercell. It tried only the spins that r²SCAN had, and made no search for a lower state."}}}, "formation_energy_from_the_elements_in_mid_gap": {"about": "The guest comes from its element at 0 K, and any atom that it replaces returns to its own, so no compound limits their chemical potentials. The Fermi level is in the middle of HSE06's gap, and each method has its own lowest charge there. The elements have r²SCAN's structures and magnetic orders in each method, but for weak moments and moves worth under 0.05 eV, and any change that r²SCAN found in a larger supercell is added in each. Unless it's noted otherwise, the r²SCAN and rev-vdW-DF2 values are VASP's, shifted by our DFT code's difference from it on single points in r²SCAN. The HSE06 value comes from the same code and supercells as its levels, with no dispersion forces. The rev-vdW-DF2 value comes from single points in VASP on r²SCAN's structures and spins, at each charge within 0.5 eV of the lowest in r²SCAN. HSE06's and rev-vdW-DF2's formation energies haven't been checked against measurements. The charge in mid-gap is −2 in r²SCAN+rVV10, −1 in HSE06, −2 in rev-vdW-DF2.", "r²SCAN+rVV10": {"program": "VASP, shifted towards our DFT code", "charge": -2, "energy_eV": 2.56}, "HSE06": {"program": "our DFT code", "charge": -1, "energy_eV": 2.79, "by_charge_with_fermi_level_at_valence_band_top_eV": {"0": 3.01, "−1": 3.33, "−2": 3.91}}, "rev-vdW-DF2": {"program": "VASP, shifted towards our DFT code", "charge": -2, "energy_eV": 2.27}, "agreement": {"on_the_sign": "they agree", "spread_eV": 0.52, "spread_as_percent_of_the_mean_size": 20}}, "explaining_quantities": {"about": "These are for the first supercell, and the charges that came out stable, except those whose energy is only an estimate. Each functional relaxes from the last one's structure, and stops once it's predicted to gain under 8 meV more (16 in r²SCAN, after its first step), so distances may be a few hundredths of an Å off its own minimum, or still the last one's. One k-point can split bonds that should be equal, by as much as 6% for a soft centre in a narrow gap, and so a splitting of that size doesn't show a real distortion. A guest's move off its site may be false too. Orbitals are Kohn–Sham ones at the supercell's one k-point, which misses the band edges, and count from that functional's own valence-band top with no correction for the cell's charge, so they aren't transition levels. The nearest atoms needn't all be bonded.", "host_band_edges_on_r²SCAN+rVV10's_structure_with_the_mean_potentials_aligned": {"r²SCAN+rVV10": {"valence_band_top_eV": 0.0, "conduction_band_bottom_eV": 0.73}, "HSE06": {"valence_band_top_eV": -0.23, "conduction_band_bottom_eV": 0.86}}, "host_static_permittivity_in_r²SCAN_principal_values": [13.6, 13.6, 13.6], "r²SCAN+rVV10": {"moments_and_shares": "within VASP's atomic spheres", "nearest_atoms_of_the_replaced_atom_Å": {"Sb": [2.66, 2.66, 2.66, 2.66]}, "by_charge": {"0": {"is_settled": false, "nearest_atoms_Å": {"Sb": [2.99, 3.0, 3.33, 3.36], "Ga": [3.5, 3.63, 3.74]}, "guest_off_its_site_Å": 1.34, "largest_move_of_a_host_atom_Å": 1.17, "the_cell's_moment_μB": 0, "highest_filled_orbital": {"eV": -0.15, "percent_on_the_guest": 2}, "lowest_empty_orbital": {"eV": 0.48, "percent_on_the_guest": 2}}, "-1": {"nearest_atoms_Å": {"Sb": [3.0, 3.04, 3.23, 3.28], "Ga": [3.51, 3.63]}, "guest_off_its_site_Å": 1.18, "largest_move_of_a_host_atom_Å": 1.37, "the_cell's_moment_μB": 1, "moment_on_the_guest_μB": 0.01, "highest_filled_orbital": {"eV": 0.14, "percent_on_the_guest": 2}, "lowest_empty_orbital": {"eV": 0.41, "percent_on_the_guest": 3}}, "-2": {"nearest_atoms_Å": {"Sb": [3.05, 3.09, 3.21, 3.24], "Al": [3.45], "Ga": [3.59]}, "guest_off_its_site_Å": 1.23, "largest_move_of_a_host_atom_Å": 1.54, "the_cell's_moment_μB": 0, "highest_filled_orbital": {"eV": 0.13, "percent_on_the_guest": 4}, "lowest_empty_orbital": {"eV": 1.47, "percent_on_the_guest": 2}}}}, "HSE06": {"moments_and_shares": "Hirshfeld's and Voronoi's, in our DFT code", "nearest_atoms_of_the_replaced_atom_Å": {"Sb": [2.65, 2.65, 2.66, 2.66]}, "by_charge": {"0": {"nearest_atoms_Å": {"Sb": [3.03, 3.04, 3.25, 3.32], "Ga": [3.69, 3.7]}, "guest_off_its_site_Å": 1.15, "largest_move_of_a_host_atom_Å": 0.9, "the_cell's_moment_μB": 0, "highest_filled_orbital": {"eV": -0.15, "percent_on_the_guest": 3}, "lowest_empty_orbital": {"eV": 0.75, "percent_on_the_guest": 5}}, "-1": {"nearest_atoms_Å": {"Sb": [3.0, 3.03, 3.2, 3.25], "Ga": [3.55, 3.7]}, "guest_off_its_site_Å": 1.13, "largest_move_of_a_host_atom_Å": 1.34, "the_cell's_moment_μB": 1, "moment_on_the_guest_μB": 0.04, "highest_filled_orbital": {"eV": 0.12, "percent_on_the_guest": 3}, "lowest_empty_orbital": {"eV": 0.64, "percent_on_the_guest": 4}}, "-2": {"nearest_atoms_Å": {"Sb": [3.08, 3.09, 3.2, 3.22], "Al": [3.46], "Ga": [3.62, 3.83]}, "guest_off_its_site_Å": 1.21, "largest_move_of_a_host_atom_Å": 1.55, "the_cell's_moment_μB": 0, "highest_filled_orbital": {"eV": 0.1, "percent_on_the_guest": 3}, "lowest_empty_orbital": {"eV": 1.84, "percent_on_the_guest": 2}}}}, "DD-RSH-CAM": {"moments_and_shares": "Hirshfeld's and Voronoi's, in our DFT code", "nearest_atoms_of_the_replaced_atom_Å": {"Sb": [2.65, 2.65, 2.65, 2.65]}, "by_charge": {"0": {"nearest_atoms_Å": {"Sb": [3.01, 3.01, 3.3, 3.31], "Ga": [3.52, 3.64, 3.74]}, "guest_off_its_site_Å": 1.33, "largest_move_of_a_host_atom_Å": 1.19, "the_cell's_moment_μB": 0, "highest_filled_orbital": {"eV": -0.14, "percent_on_the_guest": 4}, "lowest_empty_orbital": {"eV": 0.78, "percent_on_the_guest": 3}}, "-1": {"nearest_atoms_Å": {"Sb": [3.0, 3.03, 3.19, 3.24], "Ga": [3.54, 3.68]}, "guest_off_its_site_Å": 1.15, "largest_move_of_a_host_atom_Å": 1.37, "the_cell's_moment_μB": 1, "moment_on_the_guest_μB": 0.04, "highest_filled_orbital": {"eV": 0.13, "percent_on_the_guest": 3}, "lowest_empty_orbital": {"eV": 0.69, "percent_on_the_guest": 4}}, "-2": {"nearest_atoms_Å": {"Sb": [3.08, 3.09, 3.19, 3.21], "Al": [3.44], "Ga": [3.61, 3.82]}, "guest_off_its_site_Å": 1.23, "largest_move_of_a_host_atom_Å": 1.57, "the_cell's_moment_μB": 0, "highest_filled_orbital": {"eV": 0.1, "percent_on_the_guest": 3}, "lowest_empty_orbital": {"eV": 1.84, "percent_on_the_guest": 2}}}}}, "structure": {"host": {"relaxed_in": "r²SCAN+rVV10", "relaxed_by": "our DFT code", "cell": {"a": 4.338, "c": 6.129}, "sites": [["Ga", "1a", 0, 0, 0], ["Al", "1c", 0.5, 0.5, 0.5], ["Sb", "2g", 0, 0.5, 0.2487]], "starting_structure": "an ordered model of a disordered alloy, made by putting other elements into a structure from the Materials Project or the Crystallography Open Database and relaxing it with the learned potential PET-OMat"}, "defect_in_r²SCAN+rVV10": {"supercell_vectors_Å": [[-4.338, -8.677, -6.129], [4.338, -8.677, 6.129], [-8.677, 4.338, 6.129]], "the_16_nearest_atoms_from_the_guest_by_charge_Å": {"0, not settled": [["Sb", -0.11, 2.89, 0.77], ["Sb", -0.11, -2.98, 0.33], ["Sb", 1.86, -0.35, -2.74], ["Sb", -2.06, -0.31, -2.63], ["Ga", 2.15, 2.03, 1.89], ["Ga", -2.39, 2.02, 1.85], ["Ga", 2.05, -2.58, 1.75], ["Sb", 2.03, -0.32, 3.22], ["Ga", -2.29, -2.55, 1.74], ["Sb", -2.22, -0.3, 3.22], ["Al", 4.06, -0.31, -1.3], ["Al", -0.06, 4.08, -1.51], ["Sb", 4.19, 1.86, 0.24], ["Al", -4.38, -0.3, -1.38], ["Al", -0.09, -0.32, 4.81], ["Sb", -4.47, 1.85, 0.22]], "-1": [["Sb", -0.12, 2.7, 1.3], ["Sb", -0.1, -2.99, 0.57], ["Sb", 1.89, -0.66, -2.54], ["Sb", -2.12, -0.63, -2.42], ["Ga", 2.14, 1.7, 2.21], ["Ga", -2.4, 1.66, 2.16], ["Al", -0.1, 3.8, -1.07], ["Ga", 2.03, -2.87, 2.07], ["Sb", 2.04, -0.62, 3.54], ["Ga", -2.27, -2.84, 2.03], ["Al", 4.05, -0.59, -1.01], ["Sb", -2.26, -0.63, 3.54], ["Sb", 4.17, 1.58, 0.54], ["Al", -4.4, -0.61, -1.11], ["Sb", -4.46, 1.54, 0.5], ["Ga", 2.06, 1.45, -4.08]], "-2": [["Sb", -0.26, 2.28, 2.01], ["Sb", 1.86, -1.3, -2.09], ["Sb", -2.29, -1.19, -1.91], ["Sb", -0.21, -3.04, 1.11], ["Al", -0.24, 3.42, -0.4], ["Ga", 1.98, 1.15, 2.77], ["Ga", -2.49, 1.06, 2.7], ["Al", 3.92, -1.12, -0.44], ["Ga", 1.93, 0.9, -3.52], ["Sb", 1.87, 3.13, -2.01], ["Sb", 4.02, 1.05, 1.1], ["Ga", -2.45, 0.94, -3.43], ["Sb", -2.4, 3.17, -1.94], ["Ga", 1.86, -3.35, 2.67], ["Sb", 1.93, -1.11, 4.16], ["Al", -4.54, -1.17, -0.56]]}}}, "notes": {"on all the methods": ["Charges from 0 to −2 were calculated, in a supercell of 48 atoms whose images lie 11.5 Å apart. There, at one mean-value k-point, away from Γ, VASP relaxed 50 defect structures with PBEsol, and then, with r²SCAN+rVV10, the best at each charge that the defect held. A relaxation stops, often at its first step in the second functional, once it is predicted to gain under 4 meV more in the first or 8 meV in the second (16 after its first step), and that gain is counted. One that runs out of steps may have up to 50 meV left. The size correction (after Kumagai and Oba) uses a static permittivity of 13.6. Of the structures in PBEsol, 28 began from random distortions, at charges of 0, −1 and −2. Where PBEsol left other forms near the best there, the lowest few were relaxed in r²SCAN+rVV10 too. Last, five in PBEsol began from the best structure of a nearby charge. That stage found no clearly lower state that is counted. Since the first supercell's size can decide between close structures, eight more of them, at charges of 0, −1 and −2, were relaxed in r²SCAN+rVV10 in a larger one too. No clearly lower state came of that.", "No run was made at a positive charge, since the search stops where PBEsol shows no level of the defect's own for more holes, so such a state isn't ruled out.", "This K has no valence electron left to give once the defect's charge is −2, so at 0 the further holes are on the host's atoms.", "Only the nearest neighbours are listed, so longer bonds may be left out.", "Every value leaves out spin–orbit coupling, which in r²SCAN+rVV10 narrows the host's gap by 0.21 eV (28%).", "The host was relaxed with its symmetry kept. On a coarser k-mesh that both codes took, VASP's gap with the supercell's PAW files differs from our DFT code's in HSE06 by +0.032 eV (+2.9%), and in DD-RSH-CAM by +0.132 eV (+11.2%). The conduction-band bottom is set by our DFT code's gap, so depths below it from VASP's cells would change by as much against VASP's own.", "DD-RSH-CAM's share of exact exchange comes from the electronic permittivity in r²SCAN, and wasn't made self-consistent. Fitted to the screening in the random-phase approximation on r²SCAN's bands, its inverse range is 1.15 Å⁻¹.", "The search can still miss a lower structure. In 91 settled defects of a random sample, twelve further random starting structures at each charge that they held lowered the least energy at some Fermi level by over 0.1 eV in 11, in r²SCAN's first supercell. The median of those falls was 0.4 eV (17% of the gap), and the largest 1.9 eV. Counting unstable charges too, 27 of 424 states fell by over 0.1 eV. This record's values include no such further random structures.", "To scale any error here, 0.1 eV is 9.1% of this crystal's gap in HSE06. The tests and other runs of ours that the methods' notes cite mostly used earlier builds of the programs."], "on r²SCAN+rVV10": ["Aligned by the mean electrostatic potential, HSE06's valence-band top lies 0.23 eV below r²SCAN+rVV10's, and its conduction-band bottom 0.13 eV above r²SCAN+rVV10's, whose gap is 0.73 eV with the supercell's settings. Unless it is said below, a deep level stays put while those edges move, so its depth changes by that edge's shift.", "With r²SCAN+rVV10, VASP also relaxed the states that are stable or nearly so in a larger supercell, of 96 atoms whose images lie 15.0 Å apart, and corrected them likewise. That changed their energies by +0.28 eV at 0, +0.10 eV at −1 and +0.08 eV at −2. In that cell they and the perfect crystal were last relaxed with four k-points in place of one, which by itself changed their energies by up to 0.01 eV, except that a state with a trapped or a widely spread carrier kept one, and takes that change from a state without it. The results include those changes, while the structures and the relaxation that follows a capture are the first cell's. Any other charge takes the change of the nearest one that was repeated. Counting from the valence-band top, the first cell alone gave (0/−1) at 0.40 eV; (−1/−2) at 0.48 eV. Not all of that is settled. A still larger cell might move (0/−1) by up to as much again, either way.", "At a charge of 0 and −1 the hole has a wide orbital made of the band's own states, so that hole's energy is counted from the valence-band top, and moves with it from r²SCAN to HSE06. It isn't clear whether one of its orbitals shifts with a band edge from r²SCAN to HSE06, which leaves its acceptor level (between 0.21 and 0.57 eV above the valence-band top) unsettled.", "At a charge of −2, it has 4 Sb at 3.05 to 3.24 Å, 1 Al at 3.45 Å and 1 Ga at 3.59 Å, where Al had 4 Sb at 2.66 Å, and lies 1.2 Å off the site, and one Sb atom has moved 1.5 Å away from the defect's site. At a charge of −1, with one unpaired electron and 42% of the atoms' spin on two Sb, it has 4 Sb at 3.00 to 3.28 Å and 2 Ga at 3.51 to 3.63 Å, where Al had 4 Sb at 2.66 Å, and lies 1.2 Å off the site, and one Sb atom has moved 1.4 Å away from the defect's site. At a charge of 0, it has 4 Sb at 2.99 to 3.36 Å and 2 Ga at 3.50 to 3.63 Å, where Al had 4 Sb at 2.66 Å, and lies 1.3 Å off the site, and one Sb atom has moved 1.2 Å away from the defect's site, and two Sb have formed a bond of 3.31 Å.", "These energies put the crystal 4 meV per atom above its competing phases of other formulas, which is within the functional's error, so it is taken as level with them, which narrows the chemical potentials' range or fixes them.", "The following capture's numbers are only for information, and aren't settled, since a carrier has a wide orbital, which so small a cell confines. At a charge of −1 the defect can capture an electron from the conduction-band bottom, which frees 0.63 eV. The atoms then move, by 8.9 amu^½ Å in mass-weighted distance, and give 0.21 eV to phonons, so the emission peaks at 0.42 eV. By the forces that set off that motion, the phonons' mean energy is 14 meV, and so the Huang–Rhys factor is 15. That makes the band 0.13 eV wide at half its height in the cold, and 0.25 eV at 300 K. The two states' parabolas cross 0.20 eV up, which is the classical barrier to capture without light. Any error in HSE06's gap passes into these energies.", "These numbers aren't settled, and are only for information. With the Fermi level at the valence-band top, the formation energy came out at 3.77 eV at a charge of 0. Counted from the valence-band top, the runs put the level (0/−1) at 0.21 eV.", "The supercell's shape and volume were held, and the strain around this K reaches its images, so the formation energies may be too high or too low.", "The chemical potentials rest on energies at 0 K in r²SCAN+rVV10, by our DFT code, of the elements, the host and any competing phases, each relaxed within its symmetry and searched for lower magnetic states in small cells. Those phases were picked from lists of known and predicted crystals by earlier calculations and learned potentials' estimates, so one may have been missed. Unmeasured cells that seem to be only the host with a little of the guest weren't counted."], "on HSE06": ["Our DFT code then relaxed the perfect cell and four of the defect's structures in HSE06, on the same lattice but without dispersion forces. The perfect cell's atoms moved by up to 0.01 Å, which gained 0.00 eV, and the defect's structures were given the same moves beforehand. The valence-band top and the gap of 1.09 eV are HSE06's by our DFT code for the crystal's own cell, whose atoms were relaxed likewise, but on a k-mesh and with its symmetry kept. That hardly changed the gap.", "A carrier is widely spread in the hybrid. In so small a cell such a hole's exchange with itself and the size correction tend to make its level too deep, and it may really be shallow.", "At each structure's end our DFT code searched for a lower electronic state, with the net spin free. The atoms were held in that search, so it can miss a state that is lower only once they have moved. At a charge of 0 the state that counts is that search's, with opposed moments and no net spin, and lies 0.13 eV below the state with two unpaired electrons from which the search began, which is part of its gain on relaxing.", "With r²SCAN+rVV10, VASP also relaxed the states that are stable or nearly so in a larger supercell, of 96 atoms whose images lie 15.0 Å apart, and corrected them likewise. That changed their energies by +0.28 eV at 0, +0.10 eV at −1 and +0.08 eV at −2. In that cell they and the perfect crystal were last relaxed with four k-points in place of one, which by itself changed their energies by up to 0.01 eV, except that a state with a trapped or a widely spread carrier kept one, and takes that change from a state without it. HSE06 wasn't run in that cell, and its energies at those charges are given the same changes. A still larger cell might move a level by up to as much again, either way. Any other charge takes the change of the nearest one that was repeated.", "As the Fermi level rises through the gap, the defect's charge goes from 0 to −1, then −2. (0/−1) lies 0.32 eV above the valence-band top and 0.77 eV below the conduction-band bottom. (−1/−2) lies 0.58 eV above the valence-band top and 0.51 eV below the conduction-band bottom. No positive state was found to be stable in the gap.", "Counting from the valence-band top, the study from r²SCAN+rVV10's energies, in the same gap, has (0/−1) at 0.21 eV; (−1/−2) at 0.46 eV. Not all of that study's levels are settled.", "At a charge of −2, it has 4 Sb at 3.08 to 3.22 Å, 1 Al at 3.46 Å and 1 Ga at 3.62 Å, where Al had 4 Sb at 2.66 Å, and lies 1.2 Å off the site, and one Sb atom has moved 1.5 Å away from the defect's site. At a charge of −1, with one unpaired electron and 31% of the atoms' spin on one Sb, it has 4 Sb at 3.00 to 3.25 Å and 1 Ga at 3.55 Å, where Al had 4 Sb at 2.66 Å, and lies 1.1 Å off the site, and one Sb atom has moved 1.3 Å away from the defect's site. At a charge of 0, it has 4 Sb at 3.03 to 3.32 Å and 2 Ga at 3.69 Å, where Al had 4 Sb at 2.66 Å, and lies 1.2 Å off the site, and 2 Sb atoms have moved 0.8 to 0.9 Å away from the defect's site.", "The defect's own relaxation in HSE06 gained 0.15 eV at 0, 0.02 eV at −1 and 0.02 eV at −2. At a charge of −1 a carrier has a wide orbital, which in so small a cell gains up to 0.09 eV too much by exchange with itself, so it may be bound that much less.", "The following capture's numbers are only for information, and aren't settled, since a carrier has a wide orbital, which so small a cell confines. At a charge of −2 the defect can capture a hole from the valence-band top, which frees 0.58 eV. The atoms then move, by 8.7 amu^½ Å in mass-weighted distance, and give 0.11 eV to phonons, so the emission peaks at 0.47 eV. By the forces that set off that motion, the phonons' mean energy is 19 meV, and so the Huang–Rhys factor is 6.0. That makes the band 0.11 eV wide at half its height in the cold, and 0.18 eV at 300 K. The two states' parabolas cross 0.50 eV up, which is the classical barrier to capture without light. Any error in HSE06's gap passes into these energies.", "The search can miss holes that are trapped on separate anions, and the hybrid was given a further start for them only where its notes say so, on one choice of atoms. So a state with several holes may lie lower than any here, by some tenths of an eV or more, which would move or add levels on the valence band's side."], "on DD-RSH-CAM": ["Our DFT code then relaxed the perfect cell and five of the defect's structures in DD-RSH-CAM, on the same lattice but without dispersion forces. The perfect cell's atoms moved by up to 0.02 Å, which gained 0.02 eV, and the defect's structures were given the same moves beforehand. The valence-band top and the gap of 1.16 eV are DD-RSH-CAM's by our DFT code for the crystal's own cell, whose atoms were relaxed likewise, but on a k-mesh and with its symmetry kept. That narrowed the gap by 0.01 eV. DD-RSH-CAM's share of exact exchange falls from 100% at short range to 8% at long range, which is the inverse of the crystal's electronic permittivity, and is half way between at 0.4 Å.", "A carrier is widely spread in the hybrid. In so small a cell such a hole's exchange with itself and the size correction tend to make its level too deep, and it may really be shallow.", "At each structure's end our DFT code searched for a lower electronic state, with the net spin free. The atoms were held in that search, so it can miss a state that is lower only once they have moved. For the states that count it found none more than 0.03 eV lower.", "At a charge of 0 the defect was also relaxed from the structure and spin that it has in HSE06, which gave no clearly lower state that it holds tightly.", "With r²SCAN+rVV10, VASP also relaxed the states that are stable or nearly so in a larger supercell, of 96 atoms whose images lie 15.0 Å apart, and corrected them likewise. That changed their energies by +0.28 eV at 0, +0.10 eV at −1 and +0.08 eV at −2. In that cell they and the perfect crystal were last relaxed with four k-points in place of one, which by itself changed their energies by up to 0.01 eV, except that a state with a trapped or a widely spread carrier kept one, and takes that change from a state without it. DD-RSH-CAM wasn't run in that cell, and its energies at those charges are given the same changes. A still larger cell might move a level by up to as much again, either way. Any other charge takes the change of the nearest one that was repeated.", "As the Fermi level rises through the gap, the defect's charge goes from 0 to −1, then −2. (0/−1) lies 0.35 eV above the valence-band top and 0.81 eV below the conduction-band bottom. (−1/−2) lies 0.59 eV above the valence-band top and 0.57 eV below the conduction-band bottom. No positive state was found to be stable in the gap.", "Counting from the valence-band top, the study from r²SCAN+rVV10's energies, in HSE06's gap of 1.1 eV, has (0/−1) at 0.21 eV; (−1/−2) at 0.46 eV. That puts (0/−1) 0.88 eV and (−1/−2) 0.63 eV below HSE06's conduction-band bottom. Not all of that study's levels are settled.", "At a charge of −2, it has 4 Sb at 3.08 to 3.21 Å, 1 Al at 3.44 Å and 1 Ga at 3.61 Å, where Al had 4 Sb at 2.65 Å, and lies 1.2 Å off the site, and one Sb atom has moved 1.6 Å away from the defect's site. At a charge of −1, with one unpaired electron and 40% of the atoms' spin on two Sb, it has 4 Sb at 3.00 to 3.24 Å and 1 Ga at 3.54 Å, where Al had 4 Sb at 2.65 Å, and lies 1.2 Å off the site, and one Sb atom has moved 1.4 Å away from the defect's site. At a charge of 0, it has 4 Sb at 3.01 to 3.31 Å and 2 Ga at 3.52 to 3.64 Å, where Al had 4 Sb at 2.65 Å, and lies 1.3 Å off the site, and one Sb atom has moved 1.2 Å away from the defect's site, and two Sb have formed a bond of 3.29 Å.", "The defect's own relaxation in DD-RSH-CAM gained 0.01 eV at 0, 0.01 eV at −1 and 0.01 eV at −2. At a charge of −1 a carrier has a wide orbital, which in so small a cell gains up to 0.14 eV too much by exchange with itself, so it may be bound that much less.", "The following capture's numbers are only for information, and aren't settled, since a carrier has a wide orbital, which so small a cell confines. At a charge of −2 the defect can capture a hole from the valence-band top, which frees 0.59 eV. The atoms then move, by 9.0 amu^½ Å in mass-weighted distance, and give 0.10 eV to phonons, so the emission peaks at 0.49 eV. By the forces that set off that motion, the phonons' mean energy is 19 meV, and so the Huang–Rhys factor is 5.3. That makes the band 0.10 eV wide at half its height in the cold, and 0.17 eV at 300 K. The two states' parabolas cross 0.59 eV up, which is the classical barrier to capture without light. Any error in DD-RSH-CAM's gap passes into these energies."]}, "run_times": ["HSE06 single point, with a search for lower states, in our DFT code, 2 runs (48 atoms): 128 to 145 s each on 8 vCPUs (AMD EPYC).", "HSE06 relaxation, with a search for lower states, in our DFT code, 5 runs (48 atoms): 73 to 566 s each on 8 vCPUs (AMD EPYC, Intel Xeon).", "HSE06 band edges of the host in our DFT code (4 atoms): 7 s on 16 vCPUs (AMD EPYC).", "HSE06 relaxation of the host's own cell in our DFT code (4 atoms): 20 s on 8 vCPUs (Intel Xeon).", "HSE06 band edges of the host in our DFT code (4 atoms): 28 s on 8 vCPUs (Intel Xeon).", "DD-RSH-CAM single point, with a search for lower states, in our DFT code, 2 runs (48 atoms): 149 to 200 s each on 8 vCPUs (AMD EPYC).", "DD-RSH-CAM relaxation, with a search for lower states, in our DFT code, 6 runs (48 atoms): 109 to 1,560 s each on 8 vCPUs (AMD EPYC, Intel Xeon).", "DD-RSH-CAM band edges of the host in our DFT code (4 atoms): 7 s on 16 vCPUs (AMD EPYC).", "DD-RSH-CAM relaxation of the host's own cell in our DFT code (4 atoms): 11 s on 8 vCPUs (AMD EPYC).", "DD-RSH-CAM band edges of the host in our DFT code (4 atoms): 43 s on 8 vCPUs (Intel Xeon).", "HSE06 single point of a reference in our DFT code, 2 runs (1 atoms): 9 to 11 s each on 8 vCPUs (AMD EPYC).", "r²SCAN+rVV10 single point, with a search for lower states, in our DFT code, 4 runs (48 atoms): 36 to 143 s each on 8 vCPUs (AMD EPYC, Intel Xeon).", "r²SCAN+rVV10 single point of a reference in our DFT code, 2 runs (1 atoms): 3 to 4 s each on 8 vCPUs (AMD EPYC, Intel Xeon)."]}